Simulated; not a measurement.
{"formula": "Hf3GeO8", "space_group": "I-42m", "property": "shifts of the vibrations at Γ with pressure", "method": {"name": "harmonic modes at Γ, from force constants by perturbation theory in r²SCAN, in cells with 2% less and more volume, with the shape and atoms relaxed", "program": "The DFT code, with our own scripts for the modes and their slopes", "known_error": "In our tests on 14 insulators without moments, half of 62 measured slopes, all under 10 cm⁻¹ per GPa, were met within 0.4, and nine in ten within 1.1."}, "notes": ["A Grüneisen parameter is −d ln ν/d ln V, and a slope is that times the frequency over the bulk modulus, both at zero pressure and 0 K.", "In our tests, two codes' Grüneisen parameters differed by up to 0.15 for lines above 170 cm⁻¹, and mostly by up to 0.4 for those from 90 to 150, and none under 90 was compared. For a line near 90 cm⁻¹ that pressure softens fast, they were −5.9 and −4.4.", "Polar modes are taken at their transverse frequencies.", "The values leave out spin–orbit coupling.", "The remaining notes are on the crystal's structure and ground state.", "The gap in r²SCAN is typically 20 to 30% too narrow, by our tests."], "values": {"highest_mode_slope_cm-1_per_GPa": 3.2, "highest_mode_gruneisen_parameter": 0.94, "least_gruneisen_parameter_of_modes_from_50_cm-1": -0.33, "modes": [{"frequency_cm-1": 89, "symmetry": "B1", "allowed_in": "Raman", "gruneisen_parameter": 4.3, "slope_cm-1_per_GPa": 1.7, "kinetic_energy_and_motion": "Hf 91%"}, {"frequency_cm-1": 110, "symmetry": "E", "allowed_in": "Raman and infrared", "gruneisen_parameter": 2.0, "slope_cm-1_per_GPa": 1.0, "kinetic_energy_and_motion": "Hf 72%, O 23%"}, {"frequency_cm-1": 174, "symmetry": "B2", "allowed_in": "Raman and infrared", "gruneisen_parameter": 1.67, "slope_cm-1_per_GPa": 1.3, "kinetic_energy_and_motion": "Hf 49%, Ge 44%"}, {"frequency_cm-1": 178, "symmetry": "A2", "allowed_in": "neither Raman nor infrared", "gruneisen_parameter": 2.43, "slope_cm-1_per_GPa": 1.9, "kinetic_energy_and_motion": "O 100%; turns GeO₄ groups"}, {"frequency_cm-1": 191, "symmetry": "E", "allowed_in": "Raman and infrared", "gruneisen_parameter": 0.3, "slope_cm-1_per_GPa": 0.2, "kinetic_energy_and_motion": "Hf 55%, O 44%"}, {"frequency_cm-1": 201, "symmetry": "E", "allowed_in": "Raman and infrared", "gruneisen_parameter": 1.62, "slope_cm-1_per_GPa": 1.4, "kinetic_energy_and_motion": "Hf 70%, O 30%"}, {"frequency_cm-1": 234, "symmetry": "E", "allowed_in": "Raman and infrared", "gruneisen_parameter": 0.72, "slope_cm-1_per_GPa": 0.7, "kinetic_energy_and_motion": "Ge 56%, O 26%, Hf 18%"}, {"frequency_cm-1": 237, "symmetry": "B2", "allowed_in": "Raman and infrared", "gruneisen_parameter": 2.21, "slope_cm-1_per_GPa": 2.3, "kinetic_energy_and_motion": "Hf 66%, Ge 21%"}, {"frequency_cm-1": 268, "symmetry": "B2", "allowed_in": "Raman and infrared", "gruneisen_parameter": -0.33, "slope_cm-1_per_GPa": -0.4, "kinetic_energy_and_motion": "O 88%"}, {"frequency_cm-1": 343, "symmetry": "A1", "allowed_in": "Raman", "gruneisen_parameter": 0.41, "slope_cm-1_per_GPa": 0.6, "kinetic_energy_and_motion": "O 100%"}, {"frequency_cm-1": 349, "symmetry": "B1", "allowed_in": "Raman", "gruneisen_parameter": 0.79, "slope_cm-1_per_GPa": 1.2, "kinetic_energy_and_motion": "O 92%; bends GeO₄ groups"}, {"frequency_cm-1": 370, "symmetry": "A1", "allowed_in": "Raman", "gruneisen_parameter": 1.08, "slope_cm-1_per_GPa": 1.8, "kinetic_energy_and_motion": "O 100%; stretches Hf–O"}, {"frequency_cm-1": 383, "symmetry": "E", "allowed_in": "Raman and infrared", "gruneisen_parameter": 1.54, "slope_cm-1_per_GPa": 2.6, "kinetic_energy_and_motion": "O 95%; turns GeO₄ groups"}, {"frequency_cm-1": 425, "symmetry": "E", "allowed_in": "Raman and infrared", "gruneisen_parameter": 1.1, "slope_cm-1_per_GPa": 2.0, "kinetic_energy_and_motion": "O 86%; bends GeO₄ groups"}, {"frequency_cm-1": 482, "symmetry": "B2", "allowed_in": "Raman and infrared", "gruneisen_parameter": 1.35, "slope_cm-1_per_GPa": 2.9, "kinetic_energy_and_motion": "O 86%; stretches Hf–O"}, {"frequency_cm-1": 508, "symmetry": "E", "allowed_in": "Raman and infrared", "gruneisen_parameter": 2.06, "slope_cm-1_per_GPa": 4.6, "kinetic_energy_and_motion": "O 97%; stretches Hf–O"}, {"frequency_cm-1": 569, "symmetry": "E", "allowed_in": "Raman and infrared", "gruneisen_parameter": 1.51, "slope_cm-1_per_GPa": 3.8, "kinetic_energy_and_motion": "O 92%; stretches Hf–O"}, {"frequency_cm-1": 571, "symmetry": "B2", "allowed_in": "Raman and infrared", "gruneisen_parameter": 1.29, "slope_cm-1_per_GPa": 3.2, "kinetic_energy_and_motion": "O 97%; stretches Hf–O"}, {"frequency_cm-1": 616, "symmetry": "B1", "allowed_in": "Raman", "gruneisen_parameter": 1.42, "slope_cm-1_per_GPa": 3.9, "kinetic_energy_and_motion": "O 99%; stretches Hf–O"}, {"frequency_cm-1": 670, "symmetry": "A1", "allowed_in": "Raman", "gruneisen_parameter": 1.45, "slope_cm-1_per_GPa": 4.3, "kinetic_energy_and_motion": "O 100%; stretches Hf–O"}, {"frequency_cm-1": 724, "symmetry": "A2", "allowed_in": "neither Raman nor infrared", "gruneisen_parameter": 1.0, "slope_cm-1_per_GPa": 3.2, "kinetic_energy_and_motion": "O 100%; stretches Hf–O"}, {"frequency_cm-1": 732, "symmetry": "B2", "allowed_in": "Raman and infrared", "gruneisen_parameter": 1.2, "slope_cm-1_per_GPa": 3.9, "kinetic_energy_and_motion": "O 91%; stretches Ge–O antisymmetrically"}, {"frequency_cm-1": 760, "symmetry": "E", "allowed_in": "Raman and infrared", "gruneisen_parameter": 1.1, "slope_cm-1_per_GPa": 3.7, "kinetic_energy_and_motion": "O 91%; stretches Ge–O antisymmetrically"}, {"frequency_cm-1": 771, "symmetry": "A1", "allowed_in": "Raman", "gruneisen_parameter": 0.94, "slope_cm-1_per_GPa": 3.2, "kinetic_energy_and_motion": "O 100%; stretches Ge–O symmetrically"}], "bulk_modulus_GPa": 227, "percent_change_of_axes_for_1_percent_of_volume": {"a": 0.27, "c": 0.45}}, "structure": {"cell": {"a": 4.984, "c": 10.442}, "sites": [["Hf", "2a", 0, 0, 0], ["Hf", "4d", 0, 0.5, 0.25], ["Ge", "2b", 0, 0, 0.5], ["O", "8i", 0.1966, 0.1966, 0.1599], ["O", "8i", 0.2148, 0.2148, 0.4113]], "relaxed_in": "r²SCAN", "starting_structure": "a calculated one from the Materials Project"}, "ground_state": {"method": "r²SCAN", "program": "dft", "energy_above_hull_meV_per_atom": 12, "magnetic_order": "none"}, "notes_on_the_results": {"notes": ["A separate calculation of its harmonic spectrum, by frozen waves, found no imaginary mode at its own wavevectors."]}, "run_times": {"this_property": ["r²SCAN relaxation in a fixed cell, 5 runs (12 atoms, 288 k-points): from 9 s (1 step) to 17 s (4 steps) on 16 vCPUs (AMD EPYC), summing to 62 s.", "r²SCAN DFPT Γ-point phonons with their ground state, 3 runs (12 atoms, 75 k-points): 19 to 27 s each on 16 vCPUs (AMD EPYC), summing to 69 s.", "Together these used 35 vCPU-minutes."]}}